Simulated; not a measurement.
{"formula": "Zr2AlSi", "space_group": "P2_1/m", "property": "plasma frequency and Fermi velocity", "method": {"name": "r²SCAN", "program": "The DFT code and BoltzTraP2 26.3.1", "known_error": "In our tests on 28 metals, its plasma frequencies missed the measured ones by 13% in the median and were mostly too high, most of all in the magnets Fe and FeSn, at 1.7 and 2.6 times the measured."}, "notes": ["BoltzTraP2 interpolated the bands from 1003 irreducible k-points. The sums over the Fermi surface are at 300 K, without spin–orbit coupling. The plasma frequency is Drude's, unscreened. All electrons are taken to have one mean free path λ, which isn't calculated. Correlations that make electrons heavier are left out."], "structure": {"cell": {"a": 5.445, "b": 3.822, "c": 7.702, "beta": 110.23}, "sites": [["Zr", "2e", 0.2012, 0.25, 0.4221], ["Zr", "2e", 0.7274, 0.25, 0.933], ["Al", "2e", 0.624, 0.25, 0.2887], ["Si", "2e", 0.1382, 0.25, 0.7916]], "relaxed_in": "r²SCAN", "starting_structure": "a calculated one from the Alexandria database"}, "values": {"plasma_frequency_eV": 3.52, "rms_fermi_velocity_1e5_m_per_s": 4.45, "resistivity_times_mean_free_path_1e-16_ohm_m2": 18.2, "lowest_plasma_frequency_eV": 2.57, "highest_plasma_frequency_eV": 4.65, "resistivity_times_mean_free_path_along_best_axis_1e-16_ohm_m2": 10.4, "resistivity_times_mean_free_path_along_worst_axis_1e-16_ohm_m2": 33.5}, "ground_state": {"method": "r²SCAN", "program": "dft", "energy_above_hull_meV_per_atom": 23, "magnetic_order": "none"}, "notes_on_the_results": {"notes": ["The plasma frequency is 4.65 eV along b, 2.99 at 9° from a and 2.57 at 9° from the normal to the ab plane, with a root mean square of 3.52. On their own k-mesh, these sums have 0.45 states per eV and atom at the Fermi level.", "The resistivity times λ is 10.4 × 10⁻¹⁶ Ω m² along b, 25.6 at 8° from a and 33.5 at 8° from the normal to the ab plane, with a harmonic mean of 18.2."]}, "run_times": {"this_property": ["r²SCAN single point with band energies, 5 runs (8 atoms, 288 k-points): from 8 s (bands at 144 k-points) to 13 s (bands at 320 k-points) on 16 vCPUs (AMD EPYC), summing to 50 s.", "BoltzTraP2, band interpolation and Boltzmann transport, 3 runs (8 atoms, 5 bands): from 4 s (144 irreducible k-points) to 6 s (1,003 irreducible k-points) on 4 vCPUs (AMD EPYC), summing to 14 s.", "Together these used 14 vCPU-minutes."]}}